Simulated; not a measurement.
{"step": "COOH* → CO2* + H*", "face": "Rh(211)", "about": "Part of a network of reactions for the thermal atomic layer deposition of Rh on itself. The slab was cut from the crystal at rev-vdW-DF2's lattice (a = 3.811 Å), and is 8.4 Å thick, with its lowest 50% of atoms held. It has (111) terraces three atoms wide, between (100) steps. In rev-vdW-DF2's tests of this slab with Cl, CO and an adatom, a finer k-mesh than the energies' moved an energy of adsorption by up to 0.02 eV (1.3%), a wider cell (where the site was the same) by 0.006 eV (0.4%), and more held layers by 0.03 eV (1.7%), where the percentages are of those energies' mean size. The clean slab has no moment in rev-vdW-DF2, but r²SCAN+rVV10 has a magnetic state that is 2 meV an atom lower, which isn't used.", "method": "Plane-wave PAW DFT in our DFT code. rev-vdW-DF2 made the structures and vibrations, from starts that learned potentials proposed, and r²SCAN+rVV10, optB88-vdW and RPBE are single points on those structures. optB88-vdW is close kin to rev-vdW-DF2, so their agreement shows little, and RPBE has no dispersion, so it binds large fragments too weakly. A star marks what is adsorbed. Each fragment is alone in its cell on a clean face, where a film that grows is crowded and rough. Energies are electronic, with no zero-point energy unless they say so. The slab is Rh72, with its lowest 36 atoms held, in a cell of 1.07 nm² by 25 Å, with a dipole correction. Its k-mesh is 2×2 shifted for structures and 3×3 for energies, which are extrapolated from a Gaussian smearing of 0.2 eV. Each energy had a search for lower electronic states. rev-vdW-DF2's also tested for a magnet, and the other methods have spin only where it found one. Wavenumbers are with the slab held still, so by the reduced mass the stretch of a bond to one of its atoms is too low, by up to about half where that atom is much the lighter. Reactants and products are each at their lowest found, and apart, from runs that aren't among those timed here. Atoms count as bonded within 1.22 times the sum of their covalent radii plus 0.1 Å, and hollows of different stacking aren't told apart.", "search": "The learned potential PET-MAD began 18 scans and 40 guesses with the bonds half made, and refined the lowest, which it also tried at 24 other places. Another learned potential climbed from 32 copies of the lowest tops. DFT tried 4 of the lowest paths, and a lower one may exist. Moves between sites and conformers are taken to be faster than the step. One calculator jumped between all these structures, which is the likely cause of any warning on its trajectory's energy.", "known_errors": ["Against 15 barriers of small molecules on Ru, Rh, Ir and NiAl, derived from measurements (three are those of functionals that match molecular beams, one of them RPBE), the mean absolute error was 0.41 eV (46% of the mean size) in rev-vdW-DF2, 0.50 (55%) in r²SCAN+rVV10, 0.35 (39%) in optB88-vdW and 0.16 (18%) in RPBE. On average rev-vdW-DF2 put the 7 from the gas 0.56 eV (77%) too low, the 5 splittings on the surface 0.29 eV (31%) too low and the 3 recombinations 0.28 eV (22%) too high. In rev-vdW-DF2, 29 differences between them of over 0.2 eV (0.87 on average) were 58% off, and 86% had the right sign. So rev-vdW-DF2 missed our pass mark (0.2 eV and 25%, with differences under 50% off and 85% right in sign). RPBE met it. Trends between faces are barely tested. No measured case had a halogen, a precursor or a large ligand, or was on Mo or a silicide.", "A random 162 steps were searched again on PET-MAD alone, about three times as hard and from another seed. In rev-vdW-DF2 its top was over 0.1 eV lower (about 14% of a typical barrier) in 24, and that much higher in 11. Only 10 of the lower ones were converged saddles that lead to the products, and those were at most 0.5 eV lower.", "As a test of the program alone, VASP made r²SCAN+rVV10 single points on the same structures for 1099 steps of smaller fragments without spin. Its barriers differed from our DFT code's by a mean 0.004 eV (0.6% of their mean size), and by at most 0.03."], "outcome": "The top is a saddle that was converged on DFT's forces, with a negative curvature along its mode. DFT relaxations from its two sides gave the structures before and after it. Those could stop at 0.05 eV/Å, so either may be a shelf and no true minimum.", "top_above_the_reactants_eV": {"rev-vdW-DF2": 0.86, "r²SCAN+rVV10": 0.88, "optB88-vdW": 0.9, "RPBE": 1.06, "range": "0.20 eV, 22% of their mean size (0.04 eV without RPBE)"}, "reaction_energy_eV": {"rev-vdW-DF2": -0.23, "r²SCAN+rVV10": -0.45, "optB88-vdW": -0.16, "RPBE": 0.27, "range": "0.72 eV, 259% of their mean size (0.29 eV without RPBE)", "signs": "differ, but only by RPBE's"}, "rates": {"about": "By transition-state theory, at kT/h over the highest in free energy of the top and the two sides, with no tunnelling, diffusion or count of equivalent paths. Where two fragments meet, a constant is per site, and is to be multiplied by both coverages. The adsorbate's atoms vibrate harmonically on a rigid slab, with imaginary modes and those under 50 cm⁻¹ raised to that, which understates the entropy of what is loosely bound.", "°C": [200, 300, 400], "forward": {"rev-vdW-DF2_zero_point_change_to_the_top_eV": -0.24, "rev-vdW-DF2_prefactor_over_the_top_at_300_°C_per_s": "8.2e+12", "log10_rate_constant_per_s": {"rev-vdW-DF2": [6.2, 7.5, 8.3], "r²SCAN+rVV10": [5.9, 7.2, 8.2], "optB88-vdW": [5.8, 7.1, 8.1], "RPBE": [4.1, 5.7, 6.8], "range": [2.1, 1.8, 1.5], "range_without_RPBE": [0.4, 0.4, 0.2]}}, "backward": {"rev-vdW-DF2_zero_point_change_to_the_top_eV": -0.07, "rev-vdW-DF2_prefactor_over_the_top_at_300_°C_per_s": "4.6e+13", "log10_rate_constant_per_s": {"rev-vdW-DF2": [2.7, 4.7, 6.1], "r²SCAN+rVV10": [0.1, 2.5, 4.3], "optB88-vdW": [3.1, 5.0, 6.4], "RPBE": [5.9, 7.3, 8.3], "range": [5.8, 4.8, 4.0], "range_without_RPBE": [3.0, 2.5, 2.1]}}}, "in_rev-vdW-DF2": {"apart": {"COOH*": "O to 1 Rh; C to 1 Rh", "H*": "H to 2 Rh", "CO2*": "O to 1 Rh; C to 3 Rh; O to 2 Rh"}, "along_the_path": {"before": {"eV_against_the_top_on_the_structures_mesh": -0.88, "parting_O3–H4_Å": 0.98, "bonded": "O to 1 Rh; C to 1 Rh"}, "top": {"eV_against_the_top_on_the_structures_mesh": 0.0, "parting_O3–H4_Å": 1.43, "bonded": "O to 1 Rh; C to 1 Rh; H to 1 Rh"}, "after": {"eV_against_the_top_on_the_structures_mesh": -0.84, "parting_O3–H4_Å": 4.09, "bonded": "O to 1 Rh; C to 1 Rh; H to 3 Rh"}}, "at_the_top": {"bonds_to_the_slab_Å": {"O1–Rh(s)": [2.13], "C2–Rh(s)": [2.01], "H4–Rh(s)": [1.79]}, "own_bonds_Å": {"O1–C2": 1.27, "C2–O3": 1.26}, "bader_charge_e": -0.42, "bader_charges_e": {"O1": -1.03, "C2": 1.45, "O3": -1.05, "H4": 0.21}, "work_function_eV": {"clean": 5.15, "with_it": 5.59}, "d_band_centre_of_the_bonded_atoms_when_clean_eV": -1.69, "largest_move_of_a_slab_atom_Å": 0.07, "wavenumbers_cm-1": "1157i 61 121 148 314 323 477 501 706 826 1167 1496", "structure_Å": "O1 0.00 0.00 1.89; C2 1.13 -0.33 1.40; O3 2.25 0.19 1.65; H4 2.87 0.25 0.36; Rh(s) -1.08 -0.10 0.06; Rh(s) 1.02 -1.80 0.04; Rh(s) 2.46 -0.09 -1.36"}}, "run_times": ["a search for a fragment's poses with the learned potential PET-MAD (76 atoms): 368 s on 16 vCPUs (AMD EPYC).", "a search for a step's saddles with the learned potential PET-MAD (76 atoms): 342 s on 16 vCPUs (AMD EPYC).", "rev-vdW-DF2 search for a saddle and its ends in our DFT code, with the learned potential PET-MAD choosing the steps, 2 runs (76 atoms): 600 to 2,088 s each on 16 vCPUs (AMD EPYC, Intel Xeon).", "rev-vdW-DF2 relaxation of a slab in our DFT code (72 atoms): 34 s on 16 vCPUs (AMD EPYC).", "rev-vdW-DF2 single point on a slab in our DFT code, with a search for lower electronic states, 3 runs (72 to 76 atoms): 25 to 377 s each on 16 vCPUs (AMD EPYC).", "r²SCAN+rVV10 single point on a slab in our DFT code, with a search for lower electronic states, 2 runs (72 to 76 atoms): 122 to 308 s each on 16 vCPUs (AMD EPYC).", "optB88-vdW single point on a slab in our DFT code, with a search for lower electronic states, 2 runs (72 to 76 atoms): 38 to 138 s each on 16 vCPUs (AMD EPYC, Intel Xeon).", "RPBE single point on a slab in our DFT code, with a search for lower electronic states, 2 runs (72 to 76 atoms): 29 to 85 s each on 16 vCPUs (AMD EPYC, Intel Xeon).", "searches for saddles and their ends with a learned potential, and not DFT (76 atoms): 25 s on one shared H100.", "rev-vdW-DF2 force constants of an adsorbate by finite differences in our DFT code (76 atoms): 1,401 s on 16 vCPUs (Intel Xeon)."]}